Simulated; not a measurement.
{"formula": "Tl2SiSe3", "space_group": "P-1", "property": "Seebeck coefficient against doping and temperature", "of": {"carriers": "electrons"}, "method": {"name": "Boltzmann equation at a constant relaxation time, on r²SCAN's bands with spin–orbit coupling and without rVV10", "program": "The DFT code and BoltzTraP2 26.3.1", "known_error": "In our only tests with gaps over 1 eV in r²SCAN, on three oxides and TiCoSb, whose gaps reach 2.2 eV, it fell short of all 14 measured coefficients, typically by a third."}, "notes": ["BoltzTraP2 interpolated the bands from 589 k-points that symmetry leaves distinct, and misses further points near the edges by about 3 meV.", "Each mass is that of one parabolic band with as many electrons and the same conductivity or Seebeck coefficient.", "The values without an axis are for grains of all orientations side by side. In so low a symmetry the axes are the conductivity's principal ones, which are found anew at each doping and temperature.", "While one sign of carrier conducts, the coefficient depends on how the relaxation time changes with energy, and not on its length. The second set of values has scattering in proportion to the density of states, which in doped crystals missed measurements by more, nearly always falling short, and sometimes had the wrong sign.", "The highest power factor is sought among the dopings of 10¹⁷ to 10²¹ per cm³ that give the coefficient the carriers' own sign, and leave the Fermi level within 0.5 eV of the gap.", "Doping only moves the Fermi level in the static crystal's bands, which is crude at 10²¹ per cm³. Phonon drag and polarons are left out, and whether the crystal can be so doped or so heated isn't calculated.", "The remaining notes are on the crystal's structure and ground state.", "The gap in r²SCAN+rVV10 is typically 20 to 30% too narrow, by our tests."], "caution": "Some of these results are doubtful; see the notes after them.", "structure": {"cell": {"a": 6.802, "b": 6.878, "c": 8.693, "alpha": 111.47, "beta": 91.04, "gamma": 112.92}, "sites": [["Tl", "2i", 0.0598, 0.3888, 0.1686], ["Tl", "2i", 0.3216, 0.2461, 0.6048], ["Si", "2i", 0.4537, 0.0681, 0.1814], ["Se", "2i", 0.1145, 0.984, 0.2299], ["Se", "2i", 0.2849, 0.7407, 0.59], ["Se", "2i", 0.4733, 0.7358, 0.9947]], "relaxed_in": "r²SCAN+rVV10", "starting_structure": "a calculated one from the Materials Project"}, "values": {"net_doping_per_cm3": [1e+18, 1e+19, 1e+20, 1e+21], "seebeck_coefficient_microvolt_per_K": {"300 K": [-557, -362, -190, -62], "600 K": [-668, -470, -277, -101], "900 K": [-713, -515, -318, -127]}, "seebeck_coefficient_with_scattering_by_density_of_states_microvolt_per_K": {"300 K": [-448, -256, -98, -34], "600 K": [-577, -380, -195, -60], "900 K": [-645, -448, -254, -88]}, "seebeck_coefficient_by_axis_microvolt_per_K": {"best conducting": {"300 K": [-549, -354, -178, -51], "600 K": [-653, -455, -262, -88], "900 K": [-697, -499, -302, -113]}, "second": {"300 K": [-572, -378, -211, -81], "600 K": [-695, -497, -304, -119], "900 K": [-736, -538, -340, -144]}, "third": {"300 K": [-564, -368, -197, -60], "600 K": [-672, -474, -280, -99], "900 K": [-715, -517, -320, -128]}}, "conductivity_over_relaxation_time_1e18_per_ohm_m_s": {"300 K": [0.05, 0.5, 4.6, 35], "600 K": [0.039, 0.39, 3.8, 30], "900 K": [0.031, 0.31, 3.1, 25]}, "conductivity_over_relaxation_time_by_axis_1e18_per_ohm_m_s": {"best conducting": {"300 K": [0.088, 0.87, 7.9, 49], "600 K": [0.062, 0.61, 5.8, 41], "900 K": [0.046, 0.46, 4.4, 34]}, "second": {"300 K": [0.034, 0.34, 3.3, 34], "600 K": [0.032, 0.32, 3.2, 30], "900 K": [0.029, 0.29, 2.9, 26]}, "third": {"300 K": [0.029, 0.29, 2.7, 22], "600 K": [0.024, 0.24, 2.3, 18], "900 K": [0.019, 0.19, 1.9, 16]}}, "undoped_seebeck_coefficient_microvolt_per_K": {"900 K": -120}, "undoped_seebeck_coefficient_with_scattering_by_density_of_states_microvolt_per_K": {"900 K": -36}, "undoped_seebeck_coefficient_by_axis_microvolt_per_K": {"best conducting": {"900 K": 84}, "second": {"900 K": -1}, "third": {"900 K": -702}}, "undoped_conductivity_over_relaxation_time_1e18_per_ohm_m_s": {"900 K": 0.00042}, "undoped_conductivity_over_relaxation_time_by_axis_1e18_per_ohm_m_s": {"best conducting": {"900 K": 0.00055}, "second": {"900 K": 0.00043}, "third": {"900 K": 0.00028}}, "undoped_carriers_of_each_sign_per_cm3": {"900 K": 7400000000000000.0}, "fermi_level_above_the_conduction_band_bottom_eV": {"300 K": [-0.09, -0.03, 0.04, 0.17], "600 K": [-0.26, -0.14, -0.02, 0.15], "900 K": [-0.46, -0.28, -0.1, 0.12]}, "conductivity_mass_in_electron_masses": {"300 K": [0.56, 0.57, 0.61, 0.81], "600 K": [0.72, 0.72, 0.75, 0.94], "900 K": [0.9, 0.9, 0.92, 1.1]}, "seebeck_mass_in_electron_masses": {"300 K": [1.6, 1.7, 1.9, 2.1], "600 K": [1.9, 1.9, 2.0, 1.8], "900 K": [1.8, 1.8, 1.8, 1.6]}, "highest_power_factor_over_relaxation_time_1e10_W_per_m_K2_s": {"300 K": 20, "600 K": 39, "900 K": 47}, "doping_at_that_power_factor_per_cm3": {"300 K": 3e+20, "600 K": 4e+20, "900 K": 5e+20}, "seebeck_coefficient_at_that_power_factor_microvolt_per_K": {"300 K": -121, "600 K": -169, "900 K": -183}, "gap_of_these_bands_eV": 1.67}, "ground_state": {"method": "r²SCAN+rVV10", "program": "dft", "energy_above_hull_meV_per_atom": 0, "magnetic_order": "none"}, "notes_on_the_results": {"notes": ["The bands have a gap of 1.67 eV, against a gap of 1.76 eV without spin–orbit coupling.", "Within 0.3 eV of their bottom, the conduction bands have minima at a point near k = (0.22, 0.03, −0.54) (2 valleys), at the zone-boundary point k = (0, 0.5, −0.5) (one valley, 0.02 eV higher), at the zone-boundary point k = (0.5, −0.5, 0) (one valley, 0.07 eV higher), at Γ (one valley, 0.09 eV higher) and further off at other points. Here k is in the reciprocal axes of the conventional cell. Valleys with a barrier of under 15 meV between them count as one.", "The undoped values hang on the gap, and the coefficient above all on the assumption that electrons and holes have the same relaxation time. At 900 K they hold only for a perfect crystal, since a real one's defects can outnumber so few carriers. At 900 K the coefficient can be tens of μV/K off, since the sums count no state over 18 kT from the Fermi level. At 300 and 600 K the gap is too wide for the sums to give them."]}, "run_times": {"this_property": ["r²SCAN single point, 2 runs (12 atoms): 16 s (36 k-points) and 42 s (120 k-points) on 4 vCPUs (Intel Xeon).", "r²SCAN single point with band energies, 3 runs (12 atoms, 36 k-points): from 10 s (bands at 15 k-points) to 33 s (bands at 132 k-points) on 4 vCPUs, summing to 60 s.", "r²SCAN+SOC single point with band energies, 5 runs (12 atoms, 36 k-points): from 36 s (bands at 61 k-points) to 79 s (bands at 151 k-points) on 16 vCPUs (AMD EPYC), summing to 5.1 min.", "BoltzTraP2, band interpolation and Boltzmann transport (12 atoms, 11 bands, 589 irreducible k-points): 8 s on 4 vCPUs (AMD EPYC).", "BoltzTraP2, band interpolation and search for valleys (12 atoms, 11 bands, 589 irreducible k-points): 5 s on 4 vCPUs (AMD EPYC).", "Together these used 90 vCPU-minutes."]}}